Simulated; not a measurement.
{"series": "W(110) | about 7.5 C atoms per nm² | another conductor", "what_changes": "that conductor, and with it the match of the lattices", "about": "These values are gathered from the members' own records, and the series may have further members that aren't given here. A pair of members is compared in the methods that have both. The methods disagree on it if two put it in opposite orders, each by more than any stated margin, and it's otherwise too close to tell if one is within that margin. Signs are counted likewise. A percentage is null where the mean size is within the margin. Agreement between methods doesn't show that they're right.", "quantities": [{"quantity": "the specific resistance at 300 K, in fΩ m²", "methods_and_checks": ["Landauer transmission at zero bias between perfect leads, by plane-wave DFT, with every method on one structure. The value is 1/G − (1/G₁ + 1/G₂)/2, where G₁ and G₂ are the ballistic conductances of the two leads alone. A join with foreign atoms is in the lowest form that was found with the conductors' faces free to rearrange, and not as a process would leave it. Leads of one conductor are aligned or twinned, so their clean join has no ordinary grain boundary and little or no resistance, whereas two conductors' has its own. Its values can differ twofold between nearly tied forms, or between repeats. This method missed its lab check. On sharp joins of 27 pairs of elemental metals, the main method differed from the resistances measured in cold, mostly sputtered multilayers by a factor of 1.8 on average, with 16 too high, and several off by over threefold. A magnet counted by a quarter of the sum of its two spins' resistances. Without the 4 pairs that mix most in those samples the mean factor was 1.6. Where two pairs' measurements differ by over 75%, it ordered them rightly 83% of the time. Through a layer of h-BN it was many orders of magnitude under the one measurement, whose transferred sheet may not have been in clean contact. We found no usable measurement for a conducting liner, a residue or a compound's join."], "members": [{"member": "Cu(111)", "note": "It has 7.0 per nm². 14:18 cells of W:Cu, with their closest rows 6° apart and strains of up to 1.3%. From the bottom up, the repeat's layers of atoms around the C are 14 W / 14 W / 3 C / 13 W + 4 C (over 1.0 Å) / 17 Cu / 18 Cu, with 2.2, 1.4, 1.0, 2.2 and 2.1 Å between their mean heights. Those foreign atoms have 1 bond to each other. The plane there that the fewest bonds between the leads' atoms cross has 87% as many as in the lower crystal, counting a bond as fading from 2.82 to 3.15 Å. Other forms, in r²SCAN: 1.6 (0.01 J/m² higher) and 1.53 (0.05 J/m² higher).", "r²SCAN": 1.55, "PBEsol": 1.44, "LAK": 1.67, "PBEsol+SOC": 1.6}, {"member": "Mo(110)", "note": "It has 7.1 per nm². 8:8 cells of Mo:W, with their closest rows 0° apart and strains of up to 0.3%. From the bottom up, the repeat's layers of atoms around the C are 8 Mo / 8 Mo / 4 C / 8 Mo / 8 W, with 2.3, 1.3, 1.3 and 2.3 Å between their mean heights. The plane there that the fewest bonds between the leads' atoms cross has 46% as many as in the lower crystal, counting a bond as fading from 2.82 to 3.15 Å. Other forms, in r²SCAN: 0.991 (0.08 J/m² higher) and 1.2 (0.11 J/m² higher).", "r²SCAN": 1.03, "PBEsol": 0.944, "LAK": 1.16, "PBEsol+SOC": 1.06}, {"member": "W(110)", "note": "It has 7.0 per nm². From the bottom up, the repeat's layers of atoms around the C are 8 W / 8 W / 4 C / 8 W / 8 W, with 2.3, 1.3, 1.3 and 2.3 Å between their mean heights. The plane there that the fewest bonds between the leads' atoms cross has 49% as many as in the lower crystal, counting a bond as fading from 2.83 to 3.16 Å. Other forms, in r²SCAN: 1.04 (0.04 J/m² higher) and 1.24 (0.09 J/m² higher)."}]}, {"quantity": "the least work of separation that was found, with the foreign atoms free to take either face, in J/m²", "methods_and_checks": ["Plane-wave DFT, at 0 K, with the other methods as single points. A join with foreign atoms is in the lowest form that was found with the conductors' faces free to rearrange, and not as a process would leave it. Leads of one conductor are aligned or twinned, so their clean join has no ordinary grain boundary and little or no resistance, whereas two conductors' has its own. Its values can differ twofold between nearly tied forms, or between repeats. The work of separation is the least that was found for a cut at the join, with the foreign atoms free to take any place on either face, so a fast crack may need more. The leads' atoms only relax after each such move, though that can rebuild a face. None comes from or goes to the bulk on parting, so the faces keep any vacancies of the join. Works of adhesion missed our lab check, on 12 similar pairs, nearly all with Cu. Clean cells at 0 K differed from the measurements, most of which were made hot, by 99% of their size on average (10 too high)."], "members": [{"member": "Cu(111)", "note": "It has 7.0 per nm². 14:18 cells of W:Cu, with their closest rows 6° apart and strains of up to 1.3%. From the bottom up, the repeat's layers of atoms around the C are 14 W / 14 W / 3 C / 13 W + 4 C (over 1.0 Å) / 17 Cu / 18 Cu, with 2.2, 1.4, 1.0, 2.2 and 2.1 Å between their mean heights. Those foreign atoms have 1 bond to each other. The plane there that the fewest bonds between the leads' atoms cross has 87% as many as in the lower crystal, counting a bond as fading from 2.82 to 3.15 Å.", "r²SCAN": 2.69, "PBEsol": 3.06, "RPBE": 1.96}, {"member": "Mo(110)", "note": "It has 7.1 per nm². 8:8 cells of Mo:W, with their closest rows 0° apart and strains of up to 0.3%. From the bottom up, the repeat's layers of atoms around the C are 8 Mo / 8 Mo / 4 C / 8 Mo / 8 W, with 2.3, 1.3, 1.3 and 2.3 Å between their mean heights. The plane there that the fewest bonds between the leads' atoms cross has 46% as many as in the lower crystal, counting a bond as fading from 2.82 to 3.15 Å.", "r²SCAN": 5.15, "PBEsol": 5.53, "RPBE": 4.46}, {"member": "W(110)", "note": "It has 7.0 per nm². From the bottom up, the repeat's layers of atoms around the C are 8 W / 8 W / 4 C / 8 W / 8 W, with 2.3, 1.3, 1.3 and 2.3 Å between their mean heights. The plane there that the fewest bonds between the leads' atoms cross has 49% as many as in the lower crystal, counting a bond as fading from 2.83 to 3.16 Å.", "r²SCAN": 5.38, "PBEsol": 5.75, "RPBE": 4.67}], "agreement": {"margin": 0.05, "all methods": {"on_each_member's_sign": {"agree": 3, "disagree": 0}, "on_each_pair's_order": {"agree": 3, "disagree": 0}}, "PBEsol against r²SCAN": {"on_each_member's_sign": {"agree": 3, "disagree": 0}, "on_each_pair's_order": {"agree": 3, "disagree": 0}, "mean_difference": 0.373, "mean_absolute_difference_as_percent_of_the_mean_size": 8.5, "mean_absolute_difference_in_changes_between_members_as_percent_of_their_mean_size": 0.4}, "RPBE against r²SCAN": {"on_each_member's_sign": {"agree": 3, "disagree": 0}, "on_each_pair's_order": {"agree": 3, "disagree": 0}, "mean_difference": -0.71, "mean_absolute_difference_as_percent_of_the_mean_size": 16.1, "mean_absolute_difference_in_changes_between_members_as_percent_of_their_mean_size": 1.5}}}]}